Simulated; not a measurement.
{"formula": "InPaSe3", "space_group": "Cmcm", "property": "Bader charges", "method": {"name": "r²SCAN+rVV10, with Bader's analysis of the density", "program": "our DFT code", "known_error": "In our tests on over 100 crystals, our DFT code's and VASP's mean charges of an element differed by 0.01 e in the median, and by about 0.3 e at most, in perchlorates, where our DFT code's match a calculation with all the electrons."}, "notes": ["A Bader charge is not an oxidation state: in a salt it's usually smaller, and in an alloy it also counts how the atoms share the space.", "Our own script averages the atoms' charges, and gives any maximum of the density on a bond between two like atoms of a non-metal or metalloid to those atoms.", "The values leave out spin–orbit coupling.", "The remaining notes are on the crystal's structure and ground state.", "Few compounds of Pa have been made, so a missing competing phase is likelier than usual.", "With spin–orbit coupling a gap in r²SCAN+rVV10 is usually too narrow, so it needn't be nearer the real one than the gap without."], "caution": "The crystal's structure or ground state is in some doubt; see the notes after the results.", "structure": {"cell": {"a": 4.138, "b": 13.549, "c": 10.61}, "sites": [["In", "4c", 0, 0.2766, 0.25], ["Pa", "4a", 0, 0, 0], ["Se", "4c", 0, 0.9386, 0.25], ["Se", "8f", 0, 0.369, 0.5444]], "relaxed_in": "r²SCAN+rVV10", "starting_structure": "a calculated one from the Alexandria database"}, "values": {"mean_charges_e": {"In": 0.67, "Pa": 2.16, "Se": -0.94}, "mean_basin_volumes_Å3": {"In": 28.5, "Pa": 20.2, "Se": 33.3}}, "ground_state": {"method": "r²SCAN+rVV10", "program": "our DFT code", "energy_above_hull_meV_per_atom": 96, "magnetic_order": "none"}, "notes_on_the_results": {"notes": ["The remaining notes are on the crystal's structure and ground state.", "At its size, the gap in r²SCAN+rVV10 is typically 20 to 40% too narrow, by our tests, and can be under half the real one."]}, "run_times": {"this_property": ["Our DFT code, r²SCAN+rVV10 single point with Bader charges (10 atoms, 144 k-points): 44 s on 4 vCPUs (Intel Xeon)."]}}